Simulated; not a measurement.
{"formula": "SiC", "space_group": "P6_3mc", "property": "Seebeck coefficient against doping and temperature", "of": {"carriers": "electrons"}, "method": {"name": "Boltzmann equation at a constant relaxation time, on r²SCAN's bands with spin–orbit coupling", "program": "The DFT code and BoltzTraP2 26.3.1", "known_error": "In our only tests with gaps over 1 eV in r²SCAN, on three oxides and TiCoSb, whose gaps reach 2.2 eV, it fell short of all 14 measured coefficients, typically by a third. Our checks add no k-points between the lines that a note describes, so a value can occasionally be off by several times what they show, above all where many bands cross near an edge, as in a supercell."}, "notes": ["Each mass is that of one parabolic band with as many electrons and the same conductivity or Seebeck coefficient.", "The values without an axis are for grains of all orientations side by side.", "While one sign of carrier conducts, the coefficient depends on how the relaxation time changes with energy, and not on its length. The second set of values has scattering in proportion to the density of states, which in doped crystals missed measurements by more, nearly always falling short, and sometimes had the wrong sign.", "The highest power factor is sought among the dopings of 10¹⁷ to 10²¹ per cm³ that give the coefficient the carriers' own sign, and leave the Fermi level within 0.5 eV of the gap.", "Doping only moves the Fermi level in the static crystal's bands, which is crude at 10²¹ per cm³. Phonon drag and polarons are left out, and whether the crystal can be so doped or so heated isn't calculated.", "The remaining notes are on the crystal's structure and ground state.", "The gap in r²SCAN is typically 20 to 30% too narrow, by our tests."], "caution": "The crystal's structure or ground state is in some doubt; see the notes after the results.", "structure": {"cell": {"a": 3.078, "c": 40.289}, "sites": [["Si", "2a", 0, 0, 0], ["Si", "2a", 0, 0, 0.125], ["Si", "2a", 0, 0, 0.2501], ["Si", "2b", "1/3", "2/3", 0.0625], ["Si", "2b", "1/3", "2/3", 0.3125], ["Si", "2b", "1/3", "2/3", 0.4376], ["Si", "2b", "1/3", "2/3", 0.6876], ["Si", "2b", "1/3", "2/3", 0.8751], ["C", "2a", 0, 0, 0.0469], ["C", "2a", 0, 0, 0.1719], ["C", "2a", 0, 0, 0.297], ["C", "2b", "1/3", "2/3", 0.1095], ["C", "2b", "1/3", "2/3", 0.3594], ["C", "2b", "1/3", "2/3", 0.4844], ["C", "2b", "1/3", "2/3", 0.7346], ["C", "2b", "1/3", "2/3", 0.9221]], "relaxed_in": "r²SCAN", "starting_structure": "a calculated one from the Materials Project"}, "values": {"net_doping_per_cm3": [1e+18, 1e+19, 1e+20, 1e+21], "seebeck_coefficient_microvolt_per_K": {"300 K": [-490, -295, -122, -32], "600 K": [-586, -388, -201, -63], "900 K": [-642, -444, -252, -90]}, "seebeck_coefficient_with_scattering_by_density_of_states_microvolt_per_K": {"300 K": [-441, -248, -85, -28], "600 K": [-531, -334, -151, -47], "900 K": [-587, -389, -200, -63]}, "seebeck_coefficient_by_axis_microvolt_per_K": {"a": {"300 K": [-494, -299, -126, -34], "600 K": [-591, -394, -206, -66], "900 K": [-648, -450, -258, -94]}, "c": {"300 K": [null, null, null, null], "600 K": [null, null, null, null], "900 K": [null, null, null, null]}}, "conductivity_over_relaxation_time_1e18_per_ohm_m_s": {"300 K": [0.065, 0.65, 6.2, 54], "600 K": [0.061, 0.61, 6.0, 53], "900 K": [0.059, 0.59, 5.8, 52]}, "conductivity_over_relaxation_time_by_axis_1e18_per_ohm_m_s": {"a": {"300 K": [0.081, 0.81, 8.0, 76], "600 K": [0.079, 0.79, 7.9, 75], "900 K": [0.078, 0.78, 7.8, 74]}, "c": {"300 K": [null, null, null, null], "600 K": [null, null, null, null], "900 K": [null, null, null, null]}}, "fermi_level_above_the_conduction_band_bottom_eV": {"300 K": [-0.08, -0.02, 0.07, 0.32], "600 K": [-0.22, -0.1, 0.04, 0.31], "900 K": [-0.38, -0.2, -0.01, 0.3]}, "conductivity_mass_in_electron_masses": {"300 K": [0.43, 0.43, 0.45, 0.52], "600 K": [0.46, 0.46, 0.47, 0.53], "900 K": [0.48, 0.48, 0.49, 0.54]}, "seebeck_mass_in_electron_masses": {"300 K": [0.97, 0.98, 0.99, 1.1], "600 K": [1.0, 1.0, 1.0, 1.1], "900 K": [1.1, 1.1, 1.1, 1.1]}, "highest_power_factor_over_relaxation_time_1e10_W_per_m_K2_s": {"300 K": 9.4, "600 K": 28, "900 K": 49}, "doping_at_that_power_factor_per_cm3": {"300 K": 8e+19, "600 K": 3e+20, "900 K": 4e+20}, "seebeck_coefficient_at_that_power_factor_microvolt_per_K": {"300 K": -134, "600 K": -124, "900 K": -143}, "gap_of_these_bands_eV": 2.34}, "ground_state": {"method": "r²SCAN", "program": "dft", "energy_above_hull_meV_per_atom": 0, "magnetic_order": "none"}, "notes_on_the_results": {"notes": ["The bands have a gap of 2.34 eV, against a gap of 2.34 eV without spin–orbit coupling.", "The sums count the calculated bands' states within 1.2 eV of the band edges, with BoltzTraP2's limit on the Fermi function's argument (fd._FD_XMAX) set to 60. For the second set, our script finds the mean squared velocity at each energy in bins of 0.005 meV, on up to eight randomly shifted k-meshes.", "BoltzTraP2 interpolated the bands from 270 k-points that symmetry leaves distinct, and misses further points near the edges by about 4 meV. The crystal's lattice planes lie up to 40.3 Å apart, so each k-point near a band edge was put on a line of 16 across the zone, at right angles to those planes. As a check, the sums were repeated with lines of half as many, and with a Fourier series that is smoother from one line to the next, each time with other random shifts. That changes the given tables of Seebeck coefficients and conductivities by 4% or less, with a coefficient's size taken as at least 86 μV/K and at most 500. Any that it changes by over 5%, or doesn't give, is null, as is an axis's coefficient wherever its conductivity is. So is any mass or power factor that rests on one, or itself changes by over 10%, or whose best doping isn't settled.", "The remaining notes are on the crystal's structure and ground state.", "One structure of this formula that might lie lower, SiC (a second form in space group R3m, with 98 atoms in its primitive cell), went uncalculated, so the energy above the hull may be too low."]}, "run_times": {"this_property": ["r²SCAN+SOC single point with band energies, 4 runs (32 atoms, 64 k-points): from 26 s (bands at 19 k-points) to 2.3 min (bands at 206 k-points) on 16 vCPUs, summing to 4.2 min.", "BoltzTraP2, band interpolation and Boltzmann transport, 3 runs (32 atoms, 76 bands): from 1.8 min (154 irreducible k-points) to 12 min (270 irreducible k-points) on 4 vCPUs, summing to 22 min.", "Together these used 2.6 vCPU-hours."]}}